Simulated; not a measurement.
{"formula": "NaCuPaSe3", "space_group": "Cmcm", "property": "magnetic ordering temperature, exchange couplings and magnons", "method": {"name": "r²SCAN linear response, with a classical Monte Carlo", "program": "The DFT code and UppASD 6.0.2", "known_error": "Our tests had too few crystals with such spins to give its error."}, "notes": ["The spins are turned slightly, with all the electrons free to relax, and the energy is mapped on E = −Σ J e·e over pairs of unit vectors, so a positive J favours parallel spins.", "The response is on a k-mesh of 48 points, with 252 empty bands and a smearing of 0.05 eV.", "The Curie–Weiss temperature is much rougher than an ordering temperature, and can have the wrong sign where couplings compete.", "With the same couplings, quantum spins S would have mean-field and Curie–Weiss temperatures (S + 1)/S times as large as these classical ones.", "The remaining notes are on the crystal's structure and ground state.", "Few compounds of Pa have been made, so a missing competing phase is likelier than usual.", "A partly filled 5f shell has several states in r²SCAN, and a calculation can end in one that is up to 0.1 eV per atom above the lowest, with another gap and another ranking of the magnetic orders.", "r²SCAN puts the filled 5f levels of protactinium too high and the empty ones too low, so the real gap may be much wider than r²SCAN's.", "With spin–orbit coupling a gap in r²SCAN is usually too narrow, so it needn't be nearer the real one than the gap without.", "r²SCAN can choose the wrong magnetic order, or give one to a crystal that really has none."], "caution": "Some of these results are doubtful; see the notes after them.", "values": {"neel_temperature_K": null}, "structure": {"cell": {"a": 4.101, "b": 13.461, "c": 10.784}, "sites": [["Na", "4c", 0, 0.2463, 0.25], ["Cu", "4c", 0, 0.5258, 0.25], ["Pa", "4a", 0, 0, 0], ["Se", "4c", 0, 0.9198, 0.25], ["Se", "8f", 0, 0.3633, 0.5726]], "relaxed_in": "r²SCAN", "starting_structure": "a calculated one from the Open Quantum Materials Database"}, "ground_state": {"method": "r²SCAN", "program": "dft", "energy_above_hull_meV_per_atom": 0, "magnetic_order": "antiferromagnetic"}, "notes_on_the_results": {"notes": ["Because of the f moments of Pa, none of the figures below is given as a value.", "In this calculation it is an insulator. Its spins are Pa 1.02 μB, with what they induce around them. Spin–orbit coupling is left out, and the functional describes the f moments of Pa badly, so what follows may be far from the truth.", "The chief couplings in meV, each with the first atom's number of such neighbours and how their spins lie: Pa–Pa −1.11 (2 at 4.10 Å, opposed), −0.78 (2 at 5.39 Å, opposed), +0.12 (4 at 6.77 Å, parallel), +0.03 (4 at 7.04 Å, half opposed), −0.19 (2 at 8.20 Å, parallel).", "All of one atom's couplings add up to: Pa +3.96 meV. In such a sum each counts as positive where it favours this order. The model fades them out between 7 and 14 Å, and each sum is of the faded ones, though the chief couplings are given whole. In the model, parallel spins lie 3.8 meV per spin above this order, with the structure held.", "This order isn't quite stable in the model, but cooling it in UppASD finds nothing that is lower by a thousandth of its energy.", "In a classical Monte Carlo (UppASD) it orders at 3.2 K, against 15 K in mean field. In two directions or three the order has next to no stiffness against a slow twist, since its couplings are weak there, or cancel. The Monte Carlo's figure then rests on what little holds the order together, and on the shape of the sample that was simulated, so it isn't given as a value. Whether and where the real crystal orders would also depend on quantum fluctuations and on the anisotropy, which is left out. The Curie–Weiss temperature is −14 K for these classical spins.", "Magnons, by UppASD's linear spin-wave theory without anisotropy: their band is 9.6 meV wide, and long waves travel at 4.4 km/s in the fastest direction and 0.49 in the slowest.", "In our tests this response put near neighbours' couplings up to about 4 meV too far in favour of the order that it started from. With couplings as weak as these, that can decide whether the order is stable, and raise its temperature and its magnons' energies and speeds.", "The remaining notes are on the crystal's structure and ground state.", "The ground state's moments on protactinium are the spins alone, without the orbital moments that spin–orbit coupling brings. The real moments on protactinium, and their order, may be quite different, or they may vanish.", "The ground state's band edges weren't searched for again with spin–orbit coupling, so its gap with that may be too wide."]}, "run_times": {"this_property": ["r²SCAN single point (24 atoms, 36 k-points, spin-polarised, light settings): 38 s on 16 vCPUs (Intel Xeon).", "r²SCAN single point with exchange couplings (24 atoms, 48 k-points, spin-polarised): 17 min on 32 vCPUs (Intel Xeon).", "UppASD, classical Heisenberg Monte Carlo temperature scan with the model's ground state and spin waves (4 spins and 152 couplings per cell, supercells of some thousands of spins): 43 s on 16 vCPUs (AMD EPYC).", "Together these used 9.2 vCPU-hours."]}}